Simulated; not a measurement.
{"formula": "OsCd2H6", "space_group": "Fm-3m", "property": "effective masses", "method": {"name": "r²SCAN without spin–orbit coupling or phonons, as the bare bands' conductivity masses, averaged over each edge's carriers at 300 K", "program": "The DFT code and BoltzTraP2 26.3.1"}, "notes": ["The distance to the next band is the least at one k-point, among the states within 0.1 eV of the edge.", "Spin–orbit coupling on its heavy atoms can change the masses markedly.", "Spin–orbit coupling splits a degenerate valence top, and in our tests on nine cubic crystals made the holes' density-of-states mass 1.8 times lighter.", "Coordinates of k are in the reciprocal axes of the conventional cell.", "The remaining notes are on the crystal's structure and ground state.", "The gap in r²SCAN is typically 20 to 30% too narrow, by our tests.", "With spin–orbit coupling a gap in r²SCAN is usually too narrow, so it needn't be nearer the real one than the gap without."], "caution": "Some of these results are doubtful; see the notes after them.", "values": {"electron_mass_mₑ": 0.59, "electron_density_of_states_mass_mₑ": 1.5, "effective_density_of_conduction_states_at_300_K_per_cm3": 4.6e+19, "conduction_bottom_at": "L", "distance_to_the_next_conduction_band_eV": 1.69, "hole_mass_mₑ": 3.7, "hole_density_of_states_mass_mₑ": 26, "effective_density_of_valence_states_at_300_K_per_cm3": 3.4e+21, "valence_top_at": "near k = (0.67, 0, 0)", "distance_to_the_next_valence_band_eV": 0.0}, "structure": {"cell": {"a": 6.925}, "sites": [["Os", "4a", 0, 0, 0], ["Cd", "8c", 0.25, 0.25, 0.25], ["H", "24e", 0.2441, 0, 0]], "relaxed_in": "r²SCAN", "starting_structure": "a calculated one from the Open Quantum Materials Database"}, "ground_state": {"method": "r²SCAN", "program": "dft", "energy_above_hull_meV_per_atom": 0, "magnetic_order": "none"}, "notes_on_the_results": {"notes": ["Two bands meet at the valence top, to within 5 meV."], "on_the_method": {"known_error": "We have no test on bands as narrow as its holes', whose masses depend strongly on the functional, and whose real carriers often hop as small polarons."}}, "run_times": {"this_property": ["r²SCAN single point with band energies, 7 runs (9 atoms, 5×5×5 k-mesh): from 5 s (bands at 1 k-point) to 16 s (bands at 253 k-points) on 4 vCPUs (Intel Xeon), summing to 71 s.", "BoltzTraP2, band interpolation and Boltzmann transport (9 atoms, 4 bands, 499 irreducible k-points): 27 s on 4 vCPUs (AMD EPYC).", "Together these used 6.5 vCPU-minutes."]}}